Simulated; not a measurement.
{"formula": "Mg4NiBi", "space_group": "Immm", "property": "electric field gradients and quadrupole couplings", "method": {"name": "r²SCAN", "program": "our DFT code", "known_error": "In our tests on 74 crystals, 83 quadrupole couplings of various elements lay typically 10% from the measured ones, and within 25% four times in five, though small ones can be far off."}, "notes": ["The gradients are for atoms at rest. Vzz is the tensor's principal value of largest size. A coupling is the size of eQVzz/h, for the isotope's tabulated quadrupole moment Q (Stone, IAEA, INDC(NDS)-0833, 2021, and for Bi arXiv:2503.19488). A site's number counts its element's sites in the structure's order. The gradients are calculated with harder PAW data than usual, which can change the gradients at elements other than Bi by about a tenth.", "Spin–orbit coupling is left out, which can move the gradients at and beside Bi. In our tests it moved some heavy elements' by next to nothing, and Bi's in Bi₂Se₃ by over half.", "The gradient at Ni is less sure than the known error says. In our repeats of gradients over 0.3 × 10²¹ V/m² that passed our other checks, our DFT code's and VASP's sizes differed by over a quarter at 17 of 48 sites of Ni and 12 of 44 of Ir, against 4% of all others."], "caution": "Some of these results are doubtful; see the notes after them.", "values": {"sites": {"Mg1": {"Vzz_1e21_V_per_m2": -1.16, "asymmetry": 0.25, "isotope": "25Mg", "quadrupole_coupling_size_MHz": 5.57, "highest_NQR_line_MHz": 1.65}, "Mg2": {"Vzz_1e21_V_per_m2": 1.52, "asymmetry": 0.71, "isotope": "25Mg", "quadrupole_coupling_size_MHz": 7.34, "highest_NQR_line_MHz": 2.04}, "Mg3": {"Vzz_1e21_V_per_m2": -1.43, "asymmetry": 0.64, "isotope": "25Mg", "quadrupole_coupling_size_MHz": 6.89, "highest_NQR_line_MHz": 1.93}, "Ni": {"Vzz_1e21_V_per_m2": 2.55, "asymmetry": 0.01, "isotope": "61Ni", "quadrupole_coupling_size_MHz": 10.0, "highest_NQR_line_MHz": 5.0}, "Bi": {"Vzz_1e21_V_per_m2": 27.1, "asymmetry": 0.48, "Vzz_axis": "along a", "isotope": "209Bi", "quadrupole_coupling_size_MHz": 276, "highest_NQR_line_MHz": 45.2}}}, "structure": {"cell": {"a": 5.282, "b": 7.088, "c": 13.858}, "sites": [["Mg", "4g", 0, 0.2833, 0], ["Mg", "4i", 0, 0, 0.1617], ["Mg", "8l", 0, 0.2617, 0.3784], ["Ni", "4e", 0.2828, 0, 0], ["Bi", "4j", 0.5, 0, 0.3144]], "relaxed_in": "r²SCAN", "starting_structure": "a calculated one from the Alexandria database"}, "ground_state": {"method": "r²SCAN", "program": "our DFT code", "energy_above_hull_meV_per_atom": 53, "magnetic_order": "none"}, "notes_on_the_results": {"notes": ["By Löwdin's projections, Bi's p orbital along the axis of Vzz holds 1.53 electrons, and the two across it 1.58 each on average. These counts move charge from anions to cations, so they compare only between sites with like neighbours, and to about 0.03 electron. In our tests an imbalance of under 0.2 electron followed the gradient poorly.", "At Mg1, Mg2, Mg3 and Ni, a coarser mesh of k-points may change the gradient by up to a quarter, or by 0.04 × 10²¹ V/m² where it is small.", "The remaining notes are on the crystal's structure and ground state.", "Another structure of this formula, one from Alexandria in space group C2/c, lies 11 meV per atom below the crystal."]}, "run_times": {"this_property": ["Our DFT code, r²SCAN single point with electric field gradients, 2 runs (12 atoms, 800 eV cutoff): 39 s (360 k-points) and 58 s (768 k-points) on 16 vCPUs (Intel Xeon).", "Our DFT code, r²SCAN single point (12 atoms, 360 k-points): 8 s on 16 vCPUs (AMD EPYC).", "Together these used 28 vCPU-minutes."]}}